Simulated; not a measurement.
{"formula": "Y3Mg3IrCuAl", "space_group": "P-6", "property": "electric field gradients and quadrupole couplings", "method": {"name": "r²SCAN", "program": "dft", "known_error": "These runs use's own PAW data, which differ from the ground state's."}, "notes": ["The gradients are for atoms at rest. Vzz is the tensor's principal value of largest size. A coupling is the size of eQVzz/h, for the isotope's tabulated quadrupole moment Q (Stone, IAEA, INDC(NDS)-0833, 2021).", "Spin–orbit coupling is left out, which can move the gradients at and beside Ir. In our tests it moved some heavy elements' by next to nothing, and Bi's in Bi₂Se₃ by over half."], "caution": "Some of these results are doubtful; see the notes after them.", "structure": {"cell": {"a": 7.741, "c": 3.821}, "sites": [["Y", "3j", 0.3035, 0.064, 0], ["Mg", "3k", 0.0862, 0.6604, 0.5], ["Ir", "1b", 0, 0, 0.5], ["Cu", "1c", "1/3", "2/3", 0], ["Al", "1f", "2/3", "1/3", 0.5]], "relaxed_in": "r²SCAN", "starting_structure": "a calculated one from the Open Quantum Materials Database"}, "values": {"sites": {"Y": {"Vzz_1e21_V_per_m2": 5.04, "asymmetry": 0.46}, "Mg": {"Vzz_1e21_V_per_m2": 0.32, "asymmetry": 0.17, "isotope": "25Mg", "quadrupole_coupling_size_MHz": 1.53, "highest_NQR_line_MHz": 0.455}, "Ir": {"Vzz_1e21_V_per_m2": 29.6, "asymmetry": 0.0, "Vzz_axis": "along c", "isotope": "191Ir", "quadrupole_coupling_size_MHz": 584, "highest_NQR_line_MHz": 292}, "Cu": {"Vzz_1e21_V_per_m2": 2.12, "asymmetry": 0.0, "isotope": "63Cu", "quadrupole_coupling_size_MHz": 11.3, "highest_NQR_line_MHz": 5.64}, "Al": {"Vzz_1e21_V_per_m2": 1.86, "asymmetry": 0.0, "isotope": "27Al", "quadrupole_coupling_size_MHz": 6.6, "highest_NQR_line_MHz": 1.98}}}, "ground_state": {"method": "r²SCAN", "program": "dft", "energy_above_hull_meV_per_atom": 15, "magnetic_order": "none"}, "notes_on_the_results": {"notes": ["By Löwdin's projections in the DFT code, Ir's d orbitals hold 8.25 electrons, and dxy + dx²−y² − (dxz + dyz)/2 − dz² is +0.04, with z along the axis of Vzz. These counts move charge from anions to cations, so they compare only between sites with like neighbours, and to about 0.03 electron. A positive imbalance makes Vzz more positive, but uneven p orbitals, which aren't counted, often outweigh it.", "The gradient at Ir is less sure than the known error says.", "At Y, Mg, Cu and Al, a coarser mesh of k-points may change the gradient by up to a quarter, or by 0.04 × 10²¹ V/m² where it is small."]}, "run_times": {"this_property": ["r²SCAN single point with electric field gradients (9 atoms, 2,268 k-points): 3.6 min on 4 vCPUs (Intel Xeon).", "r²SCAN single point with electric field gradients on a coarser k-mesh as a check (9 atoms, 1,275 k-points): 57 s on 4 vCPUs (Intel Xeon).", "r²SCAN single point (9 atoms, 637 k-points): 23 s on 4 vCPUs (AMD EPYC).", "Together these used 20 vCPU-minutes."]}}